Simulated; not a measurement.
{"formula": "TlTa(PO4)2", "space_group": "C2/m", "property": "refractive index and optical absorption", "method": {"name": "r²SCAN by independent particles, moved to HSE06's gap, without excitons, local fields, phonons or spin–orbit coupling", "program": "dft", "known_error": "In our tests on 54 crystals with direct gaps over 1.2 eV, it missed the refractive index measured below the gap by 3% on average, while Abbe numbers were about a quarter too high, and absorption near the edge was often only half the measured."}, "notes": ["If p, d or f levels of Tl form a band edge, spin–orbit coupling mixes them, which can brighten a weak or forbidden transition, though not one that parity forbids, and can shrink the spread between polarisations.", "The onsets share the error of HSE06's gap. In our tests on 35 oxides of early transition metals to which it gave over 4 eV, HSE06's gap was always wider than the measured one, mostly an edge of absorption, by 1.0 eV on average.", "Coordinates of k are in the reciprocal axes of the conventional cell.", "The remaining notes are on the crystal's structure and ground state.", "In a wide-gap oxide of Ti, V, Nb, Ta, Mo or W, the gap in r²SCAN is typically 0 to 15% below the measured edge of absorption, by our tests."], "values": {"refractive_index_at_long_wavelengths": 1.78, "electronic_permittivity": 3.16, "refractive_index_at_589_nm": 1.81, "refractive_index_at_589_nm_by_polarisation": {"along b": 1.8, "at 36° from a": 1.81, "at 39° from c": 1.83}, "birefringence_at_long_wavelengths": 0.029, "birefringence_at_589_nm": 0.033, "abbe_number": 31, "onset_of_direct_absorption_at_1_per_μm_eV": 4.96, "onset_above_band_gap_eV": 0.36, "onset_of_direct_absorption_at_10_per_μm_eV": 5.11, "direct_absorption_at_589_nm_per_μm": 0, "efficiency_of_an_ideal_solar_cell_0.5_μm_thick_by_direct_absorption_percent": 0.0}, "structure": {"cell": {"a": 8.645, "b": 5.238, "c": 8.365, "beta": 92.91}, "sites": [["Tl", "2a", 0, 0, 0], ["Ta", "2c", 0, 0, 0.5], ["P", "4i", 0.3561, 0, 0.7044], ["O", "4i", 0.2136, 0, 0.5826], ["O", "4i", 0.3162, 0, 0.8741], ["O", "8j", 0.0465, 0.2633, 0.341]], "relaxed_in": "r²SCAN", "starting_structure": "a calculated one from the Open Quantum Materials Database"}, "ground_state": {"method": "r²SCAN", "program": "dft", "energy_above_hull_meV_per_atom": 0, "magnetic_order": "none"}, "notes_on_the_results": {"notes": ["Every transition is moved up by 0.88 eV, which makes the least direct gap 4.67 eV, as in HSE06. The band gap in HSE06 is 4.60 eV, and without phonons nothing is absorbed between the two.", "The transition across r²SCAN's least direct gap, at the zone-boundary point k = (1, 0, −0.5), is weak: its Kane energy 2|p|²/m is 0.14 eV, as a mean over polarisations. The first transition at that point whose mean Kane energy is 1 eV or more lies 1.29 eV higher.", "Some polarisation reaches 1 per μm at 4.75 eV, and at 4.97 eV all of them do, a spread of 0.22 eV. The first polarisation lies at 44° from c and the last at 19° from a, 69° apart.", "Up to 12 eV, the mean ε₂, smoothed by 0.1 eV, has peaks of 2.9 at 6.1 eV, 3.3 at 7.2 eV and 3.4 at 7.7 eV.", "Spin–orbit coupling, which is left out, narrows the band gap by 0.07 eV, but hardly changes the least direct one.", "The remaining notes are on the crystal's structure and ground state.", "An estimate puts this formula's other structure higher. It rests on a stored DFT result in the DFT code's r²SCAN+rVV10, shifted by a fit to the scale of the DFT code's r²SCAN. Only the shift depends on a structure that a learned potential relaxed."]}, "run_times": {"this_property": ["HSE06 single point with band energies (12 atoms, 30 k-points, bands at 7 k-points): 14 s on 16 vCPUs (Intel Xeon).", "r²SCAN single point with independent-particle optics (12 atoms, 96 k-points, 48-point k-mesh for the optics, 87 bands, k·p interpolation between the k-points): 39 s on 4 vCPUs (Intel Xeon).", "r²SCAN single point with independent-particle optics (12 atoms, 96 k-points, 1 k-point for the optics, 28 empty bands): 12 s on 4 vCPUs (Intel Xeon).", "Together these used 7.1 vCPU-minutes."]}}